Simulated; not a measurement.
{"material": "amorphous Si₀.₇Nd₀.₃O₁.₈₅ on GaN", "family": "amorphous insulators on GaN and silicon carbide", "design": {"channel": "GaN", "host": "Si", "guest": "Nd", "share": 0.3, "nitrogen": 0}, "what": "one periodic stack of amorphous Si₀.₇Nd₀.₃O₁.₈₅ and GaN(0001), with two interfaces", "formula": "Ga120Nd12H18N120O83Si28", "method": "Quenched from the melt with the learned potential PET-MAD, and partly relaxed in r²SCAN (our DFT code) with the channel's inner planes held. The barriers use this stack's line-up, HSE06 edges for the channel, and dielectric-dependent PBE0 edges for the vibrating glass. The channel is two mirrored halves, whose backs are capped with hydrogen and face each other across a gap.", "check_against_measurements": {"summary": "Barriers for holes were compared with 18 photoemission values from three groups, mostly of simple oxides on GaN. A change of insulator within one group's values was 0.63 eV off, against 1.03 eV for predicting no change, but among the metal oxides alone it was hardly better than predicting no change. Barriers for electrons failed the same check (1.6 eV off, no better than no change), and oxynitrides, the interface's own dipole and the other properties are unchecked.", "properties": {"barrier for holes": {"bar": "missed, with an error in a change of 0.63 eV, where 0.5 was allowed and predicting no change gives 1.03", "least_change_taken_as_resolved": "0.65 eV"}}, "failed": {"barrier for electrons": "an error in a change of 1.63 eV, against a bar of 0.50 and 1.60 for predicting no change"}}, "known_limit": "Against 12 measured cases on GaN and SiC, ten of this method's conduction edges were within about 0.8 eV, as often high as low. MgO's was about 3 eV too low, and that of an oxide of Al and Ti 1.5 eV too high. So a change in the barrier for electrons between insulators was no better than predicting none. Where our DFT code holds a lanthanide's 4f shell in the core, it uses pslibrary's PAW files with an added f projector. That projector was set by agreement with VASP, so a repeat in VASP isn't wholly independent.", "caveats": ["The learned potential treated Nd as La. DFT has Nd with its 4f shell in the core, so the edges leave out any 4f levels.", "By our own rule, a cell is partly crystallised if its cations' strongest Bragg peak is over half a perfect crystal's. Glassy ones have 0.15 to 0.4 of it, and some lie between.", "The hybrid's gaps of these glasses can miss those of real films by about 2 eV either way. Silica's is 9.9 eV against a measured 8.9 (Afanas'ev and Stesmans, 2000), and MgO's barriers on GaN are 2.3 eV for holes and 0.1 for electrons, against a measured 1.2 and 2.8 (Supardan and colleagues, 2019)."], "against_photoemission": "This very pair wasn't compared. In the check's SiO₂ on GaN, the barrier for holes is within 0.1 eV of the median of 2 series of measurements (whose values span 1.2 eV). This design may miss by another amount.", "quench_ps": 13.8, "partly_crystallised": false, "strongest_bragg_peak_of_the_cations": 0.232, "barriers_ev": {"electrons": 3.476, "holes": 1.163}, "r2scan_gap_at_one_k_point_ev": 1.464, "largest_force_left_ev_angstrom": 0.182, "structure_from_learned_potential": {"lattice_angstrom": [[9.567, 5.524, 0.0], [-9.567, 5.524, 0.0], [0.0, 0.0, 47.66]], "sites_fractional": [["Ga", 0.0021, 0.5056, 0.5892], ["Ga", 0.1675, 0.8371, 0.5883], ["Ga", 0.005, 0.0061, 0.5903], ["Ga", 0.1693, 0.3357, 0.5865], ["Ga", 0.3308, 0.6649, 0.5871], ["Ga", 0.3359, 0.1698, 0.5858], ["Ga", 0.5037, 0.5035, 0.5886], ["Ga", 0.6608, 0.8434, 0.5923], ["Ga", 0.494, 0.0003, 0.587], ["Ga", 0.673, 0.3349, 0.5903], ["Ga", 0.8317, 0.6721, 0.5873], ["Ga", 0.8371, 0.1707, 0.5884], ["N", 0.1676, 0.6697, 0.5747], ["N", 0.3299, 0.0019, 0.5738], ["N", 0.1682, 0.1701, 0.5741], ["N", 0.3361, 0.5003, 0.5741], ["N", 0.4959, 0.8333, 0.5749], ["N", 0.5078, 0.3377, 0.5761], ["N", 0.6652, 0.6762, 0.5769], ["N", 0.8344, 0.0014, 0.5772], ["N", 0.6668, 0.1669, 0.5756], ["N", 0.8327, 0.5014, 0.5753], ["N", 0.0009, 0.8399, 0.575], ["N", 0.0044, 0.3399, 0.5754], ["Ga", 0.1666, 0.6669, 0.534], ["Ga", 0.3325, 0.9994, 0.5334], ["Ga", 0.166, 0.1664, 0.5336], ["Ga", 0.3338, 0.5, 0.5336], ["Ga", 0.5001, 0.833, 0.5342], ["Ga", 0.5022, 0.3346, 0.5344], ["Ga", 0.6664, 0.6688, 0.535], ["Ga", 0.8333, 0.9993, 0.5353], ["Ga", 0.6668, 0.1671, 0.5344], ["Ga", 0.8331, 0.4996, 0.5344], ["Ga", 0.0006, 0.8349, 0.5343], ["Ga", 0.0006, 0.3347, 0.5341], ["N", 0.0, 0.5, 0.5208], ["N", 0.1667, 0.8333, 0.5208], ["N", 0.0, 0.0, 0.5208], ["N", 0.1667, 0.3333, 0.5208], ["N", 0.3333, 0.6667, 0.5208], ["N", 0.3333, 0.1667, 0.5208], ["N", 0.5, 0.5, 0.5208], ["N", 0.6667, 0.8333, 0.5208], ["N", 0.5, 0.0, 0.5208], ["N", 0.6667, 0.3333, 0.5208], ["N", 0.8333, 0.6667, 0.5208], ["N", 0.8333, 0.1667, 0.5208], ["Ga", 0.0, 0.5, 0.4797], ["Ga", 0.1667, 0.8333, 0.4797], ["Ga", 0.0, 0.0, 0.4797], ["Ga", 0.1667, 0.3333, 0.4797], ["Ga", 0.3333, 0.6667, 0.4797], ["Ga", 0.3333, 0.1667, 0.4797], ["Ga", 0.5, 0.5, 0.4797], ["Ga", 0.6667, 0.8333, 0.4797], ["Ga", 0.5, 0.0, 0.4797], ["Ga", 0.6667, 0.3333, 0.4797], ["Ga", 0.8333, 0.6667, 0.4797], ["Ga", 0.8333, 0.1667, 0.4797], ["N", 0.1667, 0.6667, 0.4663], ["N", 0.3333, 1.0, 0.4663], ["N", 0.1667, 0.1667, 0.4663], ["N", 0.3333, 0.5, 0.4663], ["N", 0.5, 0.8333, 0.4663], ["N", 0.5, 0.3333, 0.4663], ["N", 0.6667, 0.6667, 0.4663], ["N", 0.8333, 1.0, 0.4663], ["N", 0.6667, 0.1667, 0.4663], ["N", 0.8333, 0.5, 0.4663], ["N", 0.0, 0.8333, 0.4663], ["N", 1.0, 0.3333, 0.4663], ["Ga", 0.1667, 0.6667, 0.4252], ["Ga", 0.3333, 1.0, 0.4252], ["Ga", 0.1667, 0.1667, 0.4252], ["Ga", 0.3333, 0.5, 0.4252], ["Ga", 0.5, 0.8333, 0.4252], ["Ga", 0.5, 0.3333, 0.4252], ["Ga", 0.6667, 0.6667, 0.4252], ["Ga", 0.8333, 1.0, 0.4252], ["Ga", 0.6667, 0.1667, 0.4252], ["Ga", 0.8333, 0.5, 0.4252], ["Ga", 0.0, 0.8333, 0.4252], ["Ga", 1.0, 0.3333, 0.4252], ["N", 0.0, 0.5, 0.4118], ["N", 0.1667, 0.8333, 0.4118], ["N", 0.0, 0.0, 0.4118], ["N", 0.1667, 0.3333, 0.4118], ["N", 0.3333, 0.6667, 0.4118], ["N", 0.3333, 0.1667, 0.4118], ["N", 0.5, 0.5, 0.4118], ["N", 0.6667, 0.8333, 0.4118], ["N", 0.5, 0.0, 0.4118], ["N", 0.6667, 0.3333, 0.4118], ["N", 0.8333, 0.6667, 0.4118], ["N", 0.8333, 0.1667, 0.4118], ["Ga", 0.0, 0.5, 0.3707], ["Ga", 0.1667, 0.8333, 0.3707], ["Ga", 0.0, 0.0, 0.3707], ["Ga", 0.1667, 0.3333, 0.3707], ["Ga", 0.3333, 0.6667, 0.3707], ["Ga", 0.3333, 0.1667, 0.3707], ["Ga", 0.5, 0.5, 0.3707], ["Ga", 0.6667, 0.8333, 0.3707], ["Ga", 0.5, 0.0, 0.3707], ["Ga", 0.6667, 0.3333, 0.3707], ["Ga", 0.8333, 0.6667, 0.3707], ["Ga", 0.8333, 0.1667, 0.3707], ["N", 0.1667, 0.6667, 0.3573], ["N", 0.3333, 1.0, 0.3573], ["N", 0.1667, 0.1667, 0.3573], ["N", 0.3333, 0.5, 0.3573], ["N", 0.5, 0.8333, 0.3573], ["N", 0.5, 0.3333, 0.3573], ["N", 0.6667, 0.6667, 0.3573], ["N", 0.8333, 1.0, 0.3573], ["N", 0.6667, 0.1667, 0.3573], ["N", 0.8333, 0.5, 0.3573], ["N", 0.0, 0.8333, 0.3573], ["N", 1.0, 0.3333, 0.3573], ["H", 0.3333, 1.0, 0.3359], ["H", 0.1667, 0.1667, 0.3359], ["H", 0.3333, 0.5, 0.3359], ["H", 0.5, 0.8333, 0.3359], ["H", 0.6667, 0.6667, 0.3359], ["H", 0.6667, 0.1667, 0.3359], ["H", 0.8333, 0.5, 0.3359], ["H", 0.0, 0.8333, 0.3359], ["H", 1.0, 0.3333, 0.3359], ["Ga", 0.9966, 0.4946, 0.0018], ["Ga", 0.1612, 0.8223, 0.0007], ["Ga", 0.9951, 0.991, 0.0031], ["Ga", 0.1605, 0.3234, 0.9989], ["Ga", 0.3303, 0.6631, 0.9998], ["Ga", 0.3276, 0.1613, 0.0015], ["Ga", 0.5026, 0.5117, 0.0021], ["Ga", 0.6592, 0.828, 0.997], ["Ga", 0.4952, 0.0075, 0.9964], ["Ga", 0.6662, 0.3363, 0.998], ["Ga", 0.8351, 0.6668, 0.0031], ["Ga", 0.8288, 0.1567, 0.0072], ["N", 0.1638, 0.6597, 0.0151], ["N", 0.3278, 0.9942, 0.0131], ["N", 0.1633, 0.1623, 0.0147], ["N", 0.3253, 0.4927, 0.013], ["N", 0.4959, 0.8372, 0.0111], ["N", 0.4977, 0.3351, 0.0111], ["N", 0.6722, 0.6726, 0.0156], ["N", 0.8291, 0.9917, 0.0149], ["N", 0.6648, 0.1674, 0.0118], ["N", 0.8308, 0.4956, 0.0143], ["N", 0.002, 0.8298, 0.0152], ["N", 0.9966, 0.3262, 0.0136], ["Ga", 0.167, 0.6663, 0.0551], ["Ga", 0.3325, 0.9982, 0.0543], ["Ga", 0.1665, 0.1667, 0.0551], ["Ga", 0.3316, 0.4991, 0.0543], ["Ga", 0.4999, 0.8343, 0.0531], ["Ga", 0.5001, 0.3341, 0.054], ["Ga", 0.6679, 0.6685, 0.0555], ["Ga", 0.8324, 0.9967, 0.0557], ["Ga", 0.6643, 0.1666, 0.0546], ["Ga", 0.8332, 0.4994, 0.0549], ["Ga", 0.0009, 0.8327, 0.0555], ["Ga", 0.0016, 0.3341, 0.0552], ["N", 0.0, 0.5, 0.0679], ["N", 0.1667, 0.8333, 0.0679], ["N", 0.0, 0.0, 0.0679], ["N", 0.1667, 0.3333, 0.0679], ["N", 0.3333, 0.6667, 0.0679], ["N", 0.3333, 0.1667, 0.0679], ["N", 0.5, 0.5, 0.0679], ["N", 0.6667, 0.8333, 0.0679], ["N", 0.5, 0.0, 0.0679], ["N", 0.6667, 0.3333, 0.0679], ["N", 0.8333, 0.6667, 0.0679], ["N", 0.8333, 0.1667, 0.0679], ["Ga", 0.0, 0.5, 0.109], ["Ga", 0.1667, 0.8333, 0.109], ["Ga", 0.0, 0.0, 0.109], ["Ga", 0.1667, 0.3333, 0.109], ["Ga", 0.3333, 0.6667, 0.109], ["Ga", 0.3333, 0.1667, 0.109], ["Ga", 0.5, 0.5, 0.109], ["Ga", 0.6667, 0.8333, 0.109], ["Ga", 0.5, 0.0, 0.109], ["Ga", 0.6667, 0.3333, 0.109], ["Ga", 0.8333, 0.6667, 0.109], ["Ga", 0.8333, 0.1667, 0.109], ["N", 0.1667, 0.6667, 0.1224], ["N", 0.3333, 1.0, 0.1224], ["N", 0.1667, 0.1667, 0.1224], ["N", 0.3333, 0.5, 0.1224], ["N", 0.5, 0.8333, 0.1224], ["N", 0.5, 0.3333, 0.1224], ["N", 0.6667, 0.6667, 0.1224], ["N", 0.8333, 1.0, 0.1224], ["N", 0.6667, 0.1667, 0.1224], ["N", 0.8333, 0.5, 0.1224], ["N", 0.0, 0.8333, 0.1224], ["N", 1.0, 0.3333, 0.1224], ["Ga", 0.1667, 0.6667, 0.1635], ["Ga", 0.3333, 1.0, 0.1635], ["Ga", 0.1667, 0.1667, 0.1635], ["Ga", 0.3333, 0.5, 0.1635], ["Ga", 0.5, 0.8333, 0.1635], ["Ga", 0.5, 0.3333, 0.1635], ["Ga", 0.6667, 0.6667, 0.1635], ["Ga", 0.8333, 1.0, 0.1635], ["Ga", 0.6667, 0.1667, 0.1635], ["Ga", 0.8333, 0.5, 0.1635], ["Ga", 0.0, 0.8333, 0.1635], ["Ga", 1.0, 0.3333, 0.1635], ["N", 0.0, 0.5, 0.1769], ["N", 0.1667, 0.8333, 0.1769], ["N", 0.0, 0.0, 0.1769], ["N", 0.1667, 0.3333, 0.1769], ["N", 0.3333, 0.6667, 0.1769], ["N", 0.3333, 0.1667, 0.1769], ["N", 0.5, 0.5, 0.1769], ["N", 0.6667, 0.8333, 0.1769], ["N", 0.5, 0.0, 0.1769], ["N", 0.6667, 0.3333, 0.1769], ["N", 0.8333, 0.6667, 0.1769], ["N", 0.8333, 0.1667, 0.1769], ["Ga", 0.0, 0.5, 0.218], ["Ga", 0.1667, 0.8333, 0.218], ["Ga", 0.0, 0.0, 0.218], ["Ga", 0.1667, 0.3333, 0.218], ["Ga", 0.3333, 0.6667, 0.218], ["Ga", 0.3333, 0.1667, 0.218], ["Ga", 0.5, 0.5, 0.218], ["Ga", 0.6667, 0.8333, 0.218], ["Ga", 0.5, 0.0, 0.218], ["Ga", 0.6667, 0.3333, 0.218], ["Ga", 0.8333, 0.6667, 0.218], ["Ga", 0.8333, 0.1667, 0.218], ["N", 0.1667, 0.6667, 0.2314], ["N", 0.3333, 1.0, 0.2314], ["N", 0.1667, 0.1667, 0.2314], ["N", 0.3333, 0.5, 0.2314], ["N", 0.5, 0.8333, 0.2314], ["N", 0.5, 0.3333, 0.2314], ["N", 0.6667, 0.6667, 0.2314], ["N", 0.8333, 1.0, 0.2314], ["N", 0.6667, 0.1667, 0.2314], ["N", 0.8333, 0.5, 0.2314], ["N", 0.0, 0.8333, 0.2314], ["N", 1.0, 0.3333, 0.2314], ["H", 0.3333, 1.0, 0.2528], ["H", 0.1667, 0.1667, 0.2528], ["H", 0.3333, 0.5, 0.2528], ["H", 0.5, 0.8333, 0.2528], ["H", 0.6667, 0.6667, 0.2528], ["H", 0.6667, 0.1667, 0.2528], ["H", 0.8333, 0.5, 0.2528], ["H", 0.0, 0.8333, 0.2528], ["H", 1.0, 0.3333, 0.2528], ["O", 0.1306, 0.7999, 0.8738], ["Si", 0.7806, 0.6955, 0.8229], ["O", 0.5879, 0.0048, 0.9217], ["Si", 0.3123, 0.8212, 0.8177], ["O", 0.1231, 0.2587, 0.9615], ["O", 0.6509, 0.6381, 0.8439], ["O", 0.6309, 0.8775, 0.807], ["O", 0.6289, 0.8842, 0.6289], ["O", 0.7049, 0.3871, 0.9601], ["O", 0.5803, 0.0553, 0.8649], ["Si", 0.947, 0.6663, 0.7016], ["O", 0.1415, 0.6409, 0.9174], ["O", 0.6955, 0.9346, 0.9644], ["O", 0.6226, 0.2354, 0.714], ["O", 0.3361, 0.9622, 0.8343], ["O", 0.1384, 0.8103, 0.6263], ["Si", 0.0518, 0.6906, 0.8492], ["O", 0.6838, 0.3152, 0.631], ["O", 0.0497, 0.0591, 0.6279], ["O", 0.4835, 0.4993, 0.6274], ["O", 0.4893, 0.2258, 0.8481], ["Si", 0.9187, 0.2904, 0.7012], ["Si", 0.1516, 0.6325, 0.9516], ["O", 0.3831, 0.4702, 0.9304], ["Si", 0.1201, 0.1196, 0.9512], ["O", 0.6363, 0.0585, 0.7523], ["Si", 0.3845, 0.1116, 0.9396], ["Nd", 0.3759, 0.5318, 0.8403], ["Si", 0.6612, 0.9192, 0.9312], ["Nd", 0.0479, 0.8147, 0.9186], ["O", 0.937, 0.8007, 0.7116], ["O", 0.3368, 0.8218, 0.7847], ["Si", 0.7733, 0.9508, 0.8237], ["O", 0.8478, 0.6726, 0.9647], ["Nd", 0.2923, 0.3708, 0.7105], ["O", 0.1152, 0.0735, 0.9182], ["Nd", 0.0987, 0.1462, 0.7909], ["O", 0.2689, 0.1436, 0.8138], ["O", 0.9997, 0.6871, 0.6693], ["O", 0.5647, 0.7524, 0.922], ["O", 0.8071, 0.9902, 0.9127], ["O", 0.8658, 0.3402, 0.6731], ["Si", 0.9882, 0.6778, 0.6354], ["Si", 0.2818, 0.4902, 0.7688], ["O", 0.7561, 0.3152, 0.8408], ["O", 0.859, 0.8623, 0.8168], ["O", 0.6433, 0.5606, 0.9296], ["O", 0.5366, 0.6332, 0.9713], ["Nd", 0.5552, 0.8173, 0.7635], ["O", 0.1624, 0.3547, 0.8278], ["O", 0.519, 0.3795, 0.7009], ["O", 0.798, 0.1241, 0.7055], ["O", 0.6425, 0.1033, 0.6601], ["O", 0.9984, 0.9774, 0.9645], ["Si", 0.5281, 0.6082, 0.938], ["Nd", 0.7954, 0.2686, 0.922], ["O", 0.0812, 0.3491, 0.699], ["Si", 0.7743, 0.2478, 0.6464], ["O", 0.9085, 0.6929, 0.7585], ["O", 0.8831, 0.1097, 0.8145], ["O", 0.6671, 0.4397, 0.7512], ["Nd", 0.959, 0.3554, 0.8184], ["Si", 0.6546, 0.3992, 0.7181], ["O", 0.2497, 0.2015, 0.6715], ["O", 0.1354, 0.717, 0.8196], ["O", 0.7418, 0.9243, 0.858], ["Si", 0.3863, 0.3668, 0.9062], ["O", 0.0163, 0.4904, 0.9633], ["Si", 0.1455, 0.1348, 0.8853], ["O", 0.8677, 0.3281, 0.7317], ["Nd", 0.7168, 0.529, 0.8777], ["Nd", 0.2227, 0.658, 0.6722], ["O", 0.376, 0.7563, 0.8392], ["Si", 0.6242, 0.2138, 0.8595], ["Si", 0.1142, 0.5239, 0.8907], ["O", 0.2518, 0.3342, 0.7598], ["O", 0.2696, 0.1258, 0.9623], ["Si", 0.9008, 0.8311, 0.7438], ["O", 0.2366, 0.0834, 0.8682], ["O", 0.4335, 0.8485, 0.6702], ["O", 0.8596, 0.5455, 0.9188], ["O", 0.4232, 0.2541, 0.9214], ["O", 0.3224, 0.585, 0.7398], ["O", 0.7209, 0.5911, 0.7966], ["O", 0.7467, 0.8063, 0.7478], ["Si", 0.1955, 0.1813, 0.6394], ["O", 0.8491, 0.6748, 0.6253], ["O", 0.6648, 0.295, 0.8907], ["Si", 0.7648, 0.539, 0.9449], ["O", 0.8633, 0.212, 0.6255], ["O", 0.8974, 0.6655, 0.84], ["O", 0.8899, 0.4866, 0.7846], ["O", 0.0251, 0.9711, 0.7573], ["O", 0.7966, 0.5229, 0.7039], ["O", 0.2986, 0.6523, 0.9618], ["Si", 0.8458, 0.9392, 0.8831], ["Si", 0.3323, 0.1061, 0.8396], ["O", 0.0048, 0.3714, 0.9023], ["O", 0.025, 0.5422, 0.8634], ["O", 0.9932, 0.074, 0.8725], ["O", 0.2101, 0.3365, 0.6279], ["O", 0.4908, 0.113, 0.9639], ["O", 0.3086, 0.9749, 0.9206], ["O", 0.131, 0.4696, 0.7796], ["O", 0.4865, 0.4549, 0.8812], ["O", 0.3357, 0.5191, 0.6714], ["O", 0.2325, 0.2979, 0.8917], ["Nd", 0.4031, 0.8693, 0.8847], ["O", 0.2716, 0.58, 0.8816], ["Si", 0.3459, 0.4981, 0.6384], ["Si", 0.542, 0.9434, 0.6458], ["Si", 0.7178, 0.171, 0.7291], ["O", 0.1415, 0.7702, 0.9627], ["O", 0.3084, 0.6123, 0.6252], ["O", 0.3289, 0.1761, 0.6247], ["Si", 0.7915, 0.5429, 0.7728], ["Nd", 0.1159, 0.6532, 0.7628], ["O", 0.0008, 0.5396, 0.6274], ["Nd", 0.4806, 0.2138, 0.6633], ["O", 0.4067, 0.576, 0.7908], ["O", 0.4546, 0.9885, 0.6246], ["O", 0.0786, 0.6564, 0.7147], ["O", 0.8612, 0.8053, 0.8909]]}, "structure_after_r2scan": {"lattice_angstrom": [[9.567, 5.524, 0.0], [-9.567, 5.524, 0.0], [0.0, 0.0, 47.66]], "sites_fractional": [["Ga", 0.0035, 0.5058, 0.5894], ["Ga", 0.1682, 0.8372, 0.5883], ["Ga", 0.0067, 0.0069, 0.5907], ["Ga", 0.1712, 0.3363, 0.5871], ["Ga", 0.3306, 0.6647, 0.588], ["Ga", 0.3375, 0.1699, 0.5865], ["Ga", 0.5051, 0.5042, 0.5882], ["Ga", 0.6611, 0.8426, 0.5926], ["Ga", 0.4949, 0.9997, 0.5876], ["Ga", 0.6725, 0.3334, 0.591], ["Ga", 0.8338, 0.6719, 0.5884], ["Ga", 0.8369, 0.1702, 0.5883], ["N", 0.1686, 0.6699, 0.5746], ["N", 0.3314, 0.0024, 0.5741], ["N", 0.1703, 0.1711, 0.5743], ["N", 0.3366, 0.5009, 0.5742], ["N", 0.4961, 0.8328, 0.5751], ["N", 0.5086, 0.3376, 0.5761], ["N", 0.668, 0.6768, 0.5769], ["N", 0.8353, 0.0012, 0.5773], ["N", 0.6669, 0.1667, 0.5756], ["N", 0.8328, 0.5004, 0.5757], ["N", 0.0013, 0.8402, 0.5752], ["N", 0.0057, 0.3396, 0.5757], ["Ga", 0.167, 0.6671, 0.5342], ["Ga", 0.3326, 0.9995, 0.5337], ["Ga", 0.1664, 0.1666, 0.5339], ["Ga", 0.3337, 0.5002, 0.5338], ["Ga", 0.4998, 0.8329, 0.5345], ["Ga", 0.5023, 0.3344, 0.5346], ["Ga", 0.6673, 0.6693, 0.5352], ["Ga", 0.8334, 0.9991, 0.5355], ["Ga", 0.6666, 0.1671, 0.5346], ["Ga", 0.8329, 0.4995, 0.5348], ["Ga", 0.0004, 0.8349, 0.5346], ["Ga", 0.001, 0.3349, 0.5344], ["N", 0.0, 0.5, 0.5208], ["N", 0.1667, 0.8333, 0.5208], ["N", 0.0, 0.0, 0.5208], ["N", 0.1667, 0.3333, 0.5208], ["N", 0.3333, 0.6667, 0.5208], ["N", 0.3333, 0.1667, 0.5208], ["N", 0.5, 0.5, 0.5208], ["N", 0.6667, 0.8333, 0.5208], ["N", 0.5, 0.0, 0.5208], ["N", 0.6667, 0.3333, 0.5208], ["N", 0.8333, 0.6667, 0.5208], ["N", 0.8333, 0.1667, 0.5208], ["Ga", 0.0, 0.5, 0.4797], ["Ga", 0.1667, 0.8333, 0.4797], ["Ga", 0.0, 0.0, 0.4797], ["Ga", 0.1667, 0.3333, 0.4797], ["Ga", 0.3333, 0.6667, 0.4797], ["Ga", 0.3333, 0.1667, 0.4797], ["Ga", 0.5, 0.5, 0.4797], ["Ga", 0.6667, 0.8333, 0.4797], ["Ga", 0.5, 0.0, 0.4797], ["Ga", 0.6667, 0.3333, 0.4797], ["Ga", 0.8333, 0.6667, 0.4797], ["Ga", 0.8333, 0.1667, 0.4797], ["N", 0.1667, 0.6667, 0.4663], ["N", 0.3333, 1.0, 0.4663], ["N", 0.1667, 0.1667, 0.4663], ["N", 0.3333, 0.5, 0.4663], ["N", 0.5, 0.8333, 0.4663], ["N", 0.5, 0.3333, 0.4663], ["N", 0.6667, 0.6667, 0.4663], ["N", 0.8333, 1.0, 0.4663], ["N", 0.6667, 0.1667, 0.4663], ["N", 0.8333, 0.5, 0.4663], ["N", 0.0, 0.8333, 0.4663], ["N", 1.0, 0.3333, 0.4663], ["Ga", 0.1667, 0.6667, 0.4252], ["Ga", 0.3333, 1.0, 0.4252], ["Ga", 0.1667, 0.1667, 0.4252], ["Ga", 0.3333, 0.5, 0.4252], ["Ga", 0.5, 0.8333, 0.4252], ["Ga", 0.5, 0.3333, 0.4252], ["Ga", 0.6667, 0.6667, 0.4252], ["Ga", 0.8333, 1.0, 0.4252], ["Ga", 0.6667, 0.1667, 0.4252], ["Ga", 0.8333, 0.5, 0.4252], ["Ga", 0.0, 0.8333, 0.4252], ["Ga", 1.0, 0.3333, 0.4252], ["N", 0.0, 0.5, 0.4118], ["N", 0.1667, 0.8333, 0.4118], ["N", 0.0, 0.0, 0.4118], ["N", 0.1667, 0.3333, 0.4118], ["N", 0.3333, 0.6667, 0.4118], ["N", 0.3333, 0.1667, 0.4118], ["N", 0.5, 0.5, 0.4118], ["N", 0.6667, 0.8333, 0.4118], ["N", 0.5, 0.0, 0.4118], ["N", 0.6667, 0.3333, 0.4118], ["N", 0.8333, 0.6667, 0.4118], ["N", 0.8333, 0.1667, 0.4118], ["Ga", 0.0, 0.5, 0.3707], ["Ga", 0.1667, 0.8333, 0.3707], ["Ga", 0.0, 0.0, 0.3707], ["Ga", 0.1667, 0.3333, 0.3707], ["Ga", 0.3333, 0.6667, 0.3707], ["Ga", 0.3333, 0.1667, 0.3707], ["Ga", 0.5, 0.5, 0.3707], ["Ga", 0.6667, 0.8333, 0.3707], ["Ga", 0.5, 0.0, 0.3707], ["Ga", 0.6667, 0.3333, 0.3707], ["Ga", 0.8333, 0.6667, 0.3707], ["Ga", 0.8333, 0.1667, 0.3707], ["N", 0.1667, 0.6667, 0.3573], ["N", 0.3333, 1.0, 0.3573], ["N", 0.1667, 0.1667, 0.3573], ["N", 0.3333, 0.5, 0.3573], ["N", 0.5, 0.8333, 0.3573], ["N", 0.5, 0.3333, 0.3573], ["N", 0.6667, 0.6667, 0.3573], ["N", 0.8333, 1.0, 0.3573], ["N", 0.6667, 0.1667, 0.3573], ["N", 0.8333, 0.5, 0.3573], ["N", 0.0, 0.8333, 0.3573], ["N", 1.0, 0.3333, 0.3573], ["H", 0.3333, 1.0, 0.3359], ["H", 0.1667, 0.1667, 0.3359], ["H", 0.3333, 0.5, 0.3359], ["H", 0.5, 0.8333, 0.3359], ["H", 0.6667, 0.6667, 0.3359], ["H", 0.6667, 0.1667, 0.3359], ["H", 0.8333, 0.5, 0.3359], ["H", 0.0, 0.8333, 0.3359], ["H", 1.0, 0.3333, 0.3359], ["Ga", 0.9982, 0.4956, 0.0011], ["Ga", 0.1607, 0.8218, 0.9996], ["Ga", 0.9952, 0.9902, 0.0023], ["Ga", 0.1601, 0.3223, 0.9981], ["Ga", 0.3308, 0.6632, 0.9988], ["Ga", 0.3281, 0.1612, 0.0005], ["Ga", 0.5027, 0.5115, 0.002], ["Ga", 0.6595, 0.8277, 0.9961], ["Ga", 0.4949, 0.0072, 0.9956], ["Ga", 0.669, 0.3366, 0.9965], ["Ga", 0.8345, 0.6658, 0.003], ["Ga", 0.8294, 0.1572, 0.0052], ["N", 0.1654, 0.6613, 0.0148], ["N", 0.3277, 0.9944, 0.0126], ["N", 0.1641, 0.1618, 0.0143], ["N", 0.3249, 0.4925, 0.0127], ["N", 0.4969, 0.8372, 0.0107], ["N", 0.4992, 0.3349, 0.0104], ["N", 0.6722, 0.6727, 0.0156], ["N", 0.8296, 0.9924, 0.0142], ["N", 0.6649, 0.1673, 0.0112], ["N", 0.8316, 0.4949, 0.0141], ["N", 0.0023, 0.8294, 0.0149], ["N", 0.9971, 0.326, 0.0132], ["Ga", 0.1671, 0.6667, 0.0547], ["Ga", 0.3322, 0.9981, 0.0538], ["Ga", 0.1665, 0.1667, 0.0547], ["Ga", 0.3311, 0.499, 0.054], ["Ga", 0.4998, 0.8343, 0.0527], ["Ga", 0.5004, 0.334, 0.0535], ["Ga", 0.6681, 0.6689, 0.0553], ["Ga", 0.8324, 0.9971, 0.055], ["Ga", 0.6646, 0.1667, 0.054], ["Ga", 0.8331, 0.4991, 0.0545], ["Ga", 0.0011, 0.8327, 0.0552], ["Ga", 0.0013, 0.3337, 0.0547], ["N", 0.0, 0.5, 0.0679], ["N", 0.1667, 0.8333, 0.0679], ["N", 0.0, 0.0, 0.0679], ["N", 0.1667, 0.3333, 0.0679], ["N", 0.3333, 0.6667, 0.0679], ["N", 0.3333, 0.1667, 0.0679], ["N", 0.5, 0.5, 0.0679], ["N", 0.6667, 0.8333, 0.0679], ["N", 0.5, 0.0, 0.0679], ["N", 0.6667, 0.3333, 0.0679], ["N", 0.8333, 0.6667, 0.0679], ["N", 0.8333, 0.1667, 0.0679], ["Ga", 0.0, 0.5, 0.109], ["Ga", 0.1667, 0.8333, 0.109], ["Ga", 0.0, 0.0, 0.109], ["Ga", 0.1667, 0.3333, 0.109], ["Ga", 0.3333, 0.6667, 0.109], ["Ga", 0.3333, 0.1667, 0.109], ["Ga", 0.5, 0.5, 0.109], ["Ga", 0.6667, 0.8333, 0.109], ["Ga", 0.5, 0.0, 0.109], ["Ga", 0.6667, 0.3333, 0.109], ["Ga", 0.8333, 0.6667, 0.109], ["Ga", 0.8333, 0.1667, 0.109], ["N", 0.1667, 0.6667, 0.1224], ["N", 0.3333, 1.0, 0.1224], ["N", 0.1667, 0.1667, 0.1224], ["N", 0.3333, 0.5, 0.1224], ["N", 0.5, 0.8333, 0.1224], ["N", 0.5, 0.3333, 0.1224], ["N", 0.6667, 0.6667, 0.1224], ["N", 0.8333, 1.0, 0.1224], ["N", 0.6667, 0.1667, 0.1224], ["N", 0.8333, 0.5, 0.1224], ["N", 0.0, 0.8333, 0.1224], ["N", 1.0, 0.3333, 0.1224], ["Ga", 0.1667, 0.6667, 0.1635], ["Ga", 0.3333, 1.0, 0.1635], ["Ga", 0.1667, 0.1667, 0.1635], ["Ga", 0.3333, 0.5, 0.1635], ["Ga", 0.5, 0.8333, 0.1635], ["Ga", 0.5, 0.3333, 0.1635], ["Ga", 0.6667, 0.6667, 0.1635], ["Ga", 0.8333, 1.0, 0.1635], ["Ga", 0.6667, 0.1667, 0.1635], ["Ga", 0.8333, 0.5, 0.1635], ["Ga", 0.0, 0.8333, 0.1635], ["Ga", 1.0, 0.3333, 0.1635], ["N", 0.0, 0.5, 0.1769], ["N", 0.1667, 0.8333, 0.1769], ["N", 0.0, 0.0, 0.1769], ["N", 0.1667, 0.3333, 0.1769], ["N", 0.3333, 0.6667, 0.1769], ["N", 0.3333, 0.1667, 0.1769], ["N", 0.5, 0.5, 0.1769], ["N", 0.6667, 0.8333, 0.1769], ["N", 0.5, 0.0, 0.1769], ["N", 0.6667, 0.3333, 0.1769], ["N", 0.8333, 0.6667, 0.1769], ["N", 0.8333, 0.1667, 0.1769], ["Ga", 0.0, 0.5, 0.218], ["Ga", 0.1667, 0.8333, 0.218], ["Ga", 0.0, 0.0, 0.218], ["Ga", 0.1667, 0.3333, 0.218], ["Ga", 0.3333, 0.6667, 0.218], ["Ga", 0.3333, 0.1667, 0.218], ["Ga", 0.5, 0.5, 0.218], ["Ga", 0.6667, 0.8333, 0.218], ["Ga", 0.5, 0.0, 0.218], ["Ga", 0.6667, 0.3333, 0.218], ["Ga", 0.8333, 0.6667, 0.218], ["Ga", 0.8333, 0.1667, 0.218], ["N", 0.1667, 0.6667, 0.2314], ["N", 0.3333, 1.0, 0.2314], ["N", 0.1667, 0.1667, 0.2314], ["N", 0.3333, 0.5, 0.2314], ["N", 0.5, 0.8333, 0.2314], ["N", 0.5, 0.3333, 0.2314], ["N", 0.6667, 0.6667, 0.2314], ["N", 0.8333, 1.0, 0.2314], ["N", 0.6667, 0.1667, 0.2314], ["N", 0.8333, 0.5, 0.2314], ["N", 0.0, 0.8333, 0.2314], ["N", 1.0, 0.3333, 0.2314], ["H", 0.3333, 1.0, 0.2528], ["H", 0.1667, 0.1667, 0.2528], ["H", 0.3333, 0.5, 0.2528], ["H", 0.5, 0.8333, 0.2528], ["H", 0.6667, 0.6667, 0.2528], ["H", 0.6667, 0.1667, 0.2528], ["H", 0.8333, 0.5, 0.2528], ["H", 0.0, 0.8333, 0.2528], ["H", 1.0, 0.3333, 0.2528], ["O", 0.123, 0.7951, 0.8737], ["Si", 0.7742, 0.6877, 0.8217], ["O", 0.5603, 0.974, 0.922], ["Si", 0.313, 0.8175, 0.8184], ["O", 0.1218, 0.255, 0.961], ["O", 0.6425, 0.6389, 0.8418], ["O", 0.6377, 0.8879, 0.8044], ["O", 0.6244, 0.8789, 0.6291], ["O", 0.7128, 0.3828, 0.9584], ["O", 0.5835, 0.0921, 0.874], ["Si", 0.9522, 0.6632, 0.702], ["O", 0.1406, 0.638, 0.9162], ["O", 0.6995, 0.9304, 0.9629], ["O", 0.6327, 0.2299, 0.7107], ["O", 0.351, 0.96, 0.8371], ["O", 0.1408, 0.8153, 0.6261], ["Si", 0.0446, 0.6848, 0.8489], ["O", 0.6772, 0.3063, 0.6316], ["O", 0.0559, 0.0628, 0.6279], ["O", 0.4899, 0.5071, 0.6265], ["O", 0.4906, 0.229, 0.8416], ["Si", 0.9343, 0.3018, 0.6996], ["Si", 0.1537, 0.6344, 0.9504], ["O", 0.3828, 0.4627, 0.9311], ["Si", 0.1186, 0.1164, 0.9501], ["O", 0.6378, 0.0364, 0.7449], ["Si", 0.382, 0.1082, 0.9386], ["Nd", 0.3735, 0.5309, 0.8395], ["Si", 0.6549, 0.9093, 0.9301], ["Nd", 0.0469, 0.8126, 0.9181], ["O", 0.9371, 0.7957, 0.711], ["O", 0.3374, 0.8202, 0.7853], ["Si", 0.7814, 0.9533, 0.8204], ["O", 0.8451, 0.669, 0.965], ["Nd", 0.3058, 0.3764, 0.7097], ["O", 0.1129, 0.0659, 0.9174], ["Nd", 0.1092, 0.1473, 0.7882], ["O", 0.2537, 0.1019, 0.8107], ["O", 0.0137, 0.6853, 0.67], ["O", 0.5755, 0.7428, 0.9208], ["O", 0.7949, 0.0004, 0.9097], ["O", 0.871, 0.3431, 0.6718], ["Si", 0.9964, 0.6792, 0.6362], ["Si", 0.2869, 0.4938, 0.7674], ["O", 0.7469, 0.2564, 0.8319], ["O", 0.8556, 0.8535, 0.815], ["O", 0.6395, 0.548, 0.9306], ["O", 0.5355, 0.6317, 0.9714], ["Nd", 0.5545, 0.8088, 0.7622], ["O", 0.1723, 0.348, 0.8238], ["O", 0.5215, 0.37, 0.7009], ["O", 0.8255, 0.1311, 0.7018], ["O", 0.6408, 0.0972, 0.6612], ["O", 0.9993, 0.9743, 0.9639], ["Si", 0.5281, 0.6007, 0.9384], ["Nd", 0.7557, 0.2345, 0.91], ["O", 0.0999, 0.3828, 0.697], ["Si", 0.7713, 0.2419, 0.647], ["O", 0.9086, 0.6881, 0.7581], ["O", 0.9002, 0.1086, 0.8103], ["O", 0.6753, 0.4289, 0.7504], ["Nd", 0.9665, 0.3502, 0.8153], ["Si", 0.6619, 0.3918, 0.7171], ["O", 0.253, 0.2034, 0.6724], ["O", 0.1349, 0.7245, 0.8197], ["O", 0.7502, 0.9369, 0.855], ["Si", 0.3865, 0.3643, 0.9058], ["O", 0.0225, 0.4952, 0.9633], ["Si", 0.149, 0.1322, 0.8846], ["O", 0.8719, 0.3212, 0.7304], ["Nd", 0.7149, 0.5664, 0.8802], ["Nd", 0.2204, 0.6406, 0.6763], ["O", 0.3722, 0.7485, 0.84], ["Si", 0.6292, 0.2285, 0.8538], ["Si", 0.1037, 0.513, 0.8899], ["O", 0.2552, 0.3364, 0.7579], ["O", 0.2705, 0.1269, 0.9612], ["Si", 0.8958, 0.824, 0.7431], ["O", 0.2452, 0.089, 0.8669], ["O", 0.4264, 0.8415, 0.6704], ["O", 0.8686, 0.5668, 0.9175], ["O", 0.4292, 0.2507, 0.9196], ["O", 0.339, 0.5871, 0.7379], ["O", 0.7193, 0.578, 0.7961], ["O", 0.7385, 0.7898, 0.7464], ["Si", 0.201, 0.1836, 0.6402], ["O", 0.8552, 0.6735, 0.6262], ["O", 0.699, 0.3507, 0.8786], ["Si", 0.7716, 0.537, 0.9444], ["O", 0.8577, 0.2062, 0.6254], ["O", 0.8883, 0.6588, 0.8408], ["O", 0.8996, 0.4881, 0.7849], ["O", 0.0167, 0.9677, 0.7559], ["O", 0.8017, 0.5189, 0.7028], ["O", 0.3027, 0.6579, 0.9608], ["Si", 0.8469, 0.9494, 0.8814], ["Si", 0.3327, 0.0995, 0.8377], ["O", 0.9856, 0.3626, 0.901], ["O", 0.0245, 0.5361, 0.861], ["O", 0.9984, 0.0782, 0.8716], ["O", 0.2172, 0.339, 0.6283], ["O", 0.4881, 0.1082, 0.9627], ["O", 0.3027, 0.9718, 0.9195], ["O", 0.1363, 0.4769, 0.777], ["O", 0.4811, 0.4558, 0.8805], ["O", 0.3507, 0.5231, 0.6717], ["O", 0.2305, 0.2928, 0.8928], ["Nd", 0.3922, 0.8748, 0.8836], ["O", 0.259, 0.5602, 0.8806], ["Si", 0.3529, 0.5025, 0.6386], ["Si", 0.5378, 0.9368, 0.6467], ["Si", 0.7282, 0.1611, 0.7248], ["O", 0.1421, 0.7723, 0.9615], ["O", 0.3071, 0.6109, 0.6258], ["O", 0.3346, 0.1783, 0.6254], ["Si", 0.795, 0.5357, 0.7724], ["Nd", 0.1168, 0.6614, 0.7646], ["O", 0.0069, 0.5411, 0.6273], ["Nd", 0.479, 0.2, 0.6642], ["O", 0.4086, 0.5788, 0.7901], ["O", 0.4569, 0.9893, 0.6251], ["O", 0.0824, 0.6543, 0.7164], ["O", 0.8606, 0.8168, 0.8914]]}, "definitions": "The barrier for holes is the channel's valence edge less the insulator's, and that for electrons is the insulator's conduction edge less the channel's. By our own rule, the glass's valence edge passes over one filled level for every 20 anions, which in oxides usually puts it 0.2 to 0.7 eV under the highest, and with nitrogen can put it further. Its conduction edge passes over up to as many empty levels that are spread over fewer than ten atoms.", "run_times": ["r²SCAN and HSE06 on the channel's crystal in our DFT code (4 atoms): 11 s on 16 vCPUs (Intel Xeon).", "melt, quench and vibrations of the glass with PET-MAD, 6 runs (114 atoms): 889 to 2,690 s each on 4 vCPUs (AMD EPYC, Intel Xeon).", "r²SCAN relaxation of the glass in our DFT code, 6 runs (114 atoms): 213 to 522 s each on 16 vCPUs (AMD EPYC, Intel Xeon).", "levels of the glass in our DFT code, once with HSE06 and twice with dielectric-dependent PBE0, 6 runs (114 atoms): 243 to 444 s each on 16 vCPUs (AMD EPYC, Intel Xeon).", "melt and quench of the insulator on the channel with PET-MAD, 10 runs (291 atoms): 892 to 2,633 s each on 16 vCPUs (AMD EPYC, Intel Xeon).", "r²SCAN relaxation of the stack in our DFT code, 10 runs (381 atoms): 456 to 817 s each on 16 vCPUs (AMD EPYC)."]}